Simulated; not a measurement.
{"material": "monolayer SnSe on Bi(0001)", "family": "contacts to monolayer semiconductors", "design": {"channel": "SnSe", "contact": "Bi", "face": null}, "system": "monolayer SnSe on Bi(0001)", "channel": "SnSe", "contact": "Bi", "contact_structure": "arsenic type", "contact_face": "(0001)", "method": "One unstrained sheet on a slab of the contact, relaxed in r²SCAN+rVV10 by our DFT code, with 0.1 eV of Gaussian smearing, from a structure that the learned potential PET-MAD had chosen and relaxed. The free sheet's HSE06 band edges, with spin–orbit shifts from r²SCAN in VASP, are placed by the electrostatic potential at the sheet's innermost atoms. The values are the cells' weighted mean.", "check_against_measurements": {"summary": "Against published spectra of 18 monolayers on clean conductors (such as those of Bruix et al.), hole barriers were 0.20 eV off (root mean square, and 0.64 at worst), and the change from one channel to another 0.13 eV off, while three monolayer transistors' electron barriers (Xing et al. and Liu et al.) were 0.16 to 0.63 eV under the calculated ones. The change from one contact to another is much less sure: in those spectra it was 0.23 eV off, no better than predicting no change (0.20), and in devices, mostly of thicker flakes that were calculated as one sheet, it was 0.34 eV off against 0.42, a gain that rests on one laboratory's series, with only 5 of 14 large calculated changes measured at half their size or more. One more measured contact gave no result, as its relaxation didn't settle. A later comparison, with one spectrum each of MoSSe, WSSe, PtTe₂, phosphorene, arsenene and PbI₂ (such as that of Sakano et al.), was worse: their hole barriers were 0.38 eV off (0.73 for phosphorene), and a change of channel 0.41 eV, against 0.73 for predicting none. Beyond those, only the dichalcogenides of Mo and W, PtSe₂, InSe and GaSe were compared. The other properties, the metallic compounds and most of the other contacts weren't.", "properties": {"electron barrier": {"bar": "missed, with an error of 0.23 eV in a change of contact in spectra, against 0.20 for predicting no change, though it met the bar in devices and, over all the spectra, for a change of channel", "least_change_taken_as_resolved": "0.45 eV"}, "hole barrier": {"bar": "missed, with an error of 0.23 eV in a change of contact in spectra, against 0.20 for predicting no change, though it met the bar in devices and, over all the spectra, for a change of channel", "least_change_taken_as_resolved": "0.45 eV"}}, "failed": {"a barrier's change between two contacts, against spectra": "an error in a change of 0.23 eV, against a bar of 0.40 and 0.20 for predicting no change, though it beat that against devices"}}, "limits": "This is an ideal, clean and static contact to an undoped sheet, unlike a metal that is evaporated straight onto one. The free sheet's edges are moved rigidly, which leaves out the contact's screening of the gap and the mixing of their states. Barriers read from transistors can be far lower. Only pure Fe, Co and Ni have spin, and no charge density wave is looked for, though a contact's free top layer can relax into one. The sheet can shift one thin slab's work function by up to about 0.3 eV.", "definitions": "The electron barrier is the sheet's conduction edge less the Fermi level, and the hole barrier the Fermi level less its valence edge. The spacing is between the two facing planes of atoms. The work of separation parts the two without letting either relax.", "free_sheet": {"structure": "puckered", "lattice_A": [4.163, 4.5], "ionisation_energy_eV": 4.752, "electron_affinity_eV": 3.206}, "values": {"electron_barrier_eV": 0.798, "hole_barrier_eV": 0.747, "work_function_of_slab_underside_eV": 4.057, "vacuum_level_change_on_adding_sheet_eV": 0.07, "rigid_work_of_separation_J_per_m2": 0.384, "spacing_between_outer_planes_A": 3.155}, "cells": [{"contact_thickness": "6 planes", "contact_strains": [0.0219, -0.0433], "area_A2": 224.82, "weight": 0.5, "values": {"electron_barrier_eV": 0.797, "hole_barrier_eV": 0.748, "work_function_of_slab_underside_eV": 4.059, "vacuum_level_change_on_adding_sheet_eV": 0.067, "rigid_work_of_separation_J_per_m2": 0.383, "spacing_between_outer_planes_A": 3.159}, "largest_force_eV_per_A": 0.011, "structure_from_learned_potential": {"cell_A": [[8.326, 13.501, 0.0], [-8.326, 13.501, 0.0], [0.0, 0.0, 30.263]], "symbols": ["Sn", "Sn", "Se", "Se", "Sn", "Sn", "Se", "Se", "Sn", "Sn", "Se", "Se", "Sn", "Sn", "Se", "Se", "Sn", "Sn", "Se", "Se", "Sn", "Sn", "Se", "Se", "Sn", "Sn", "Se", "Se", "Sn", "Sn", "Se", "Se", "Sn", "Sn", "Se", "Se", "Sn", "Sn", "Se", "Se", "Sn", "Sn", "Se", "Se", "Sn", "Sn", "Se", "Se", "Bi", "Bi", "Bi", "Bi", "Bi", "Bi", "Bi", "Bi", "Bi", "Bi", "Bi", "Bi", "Bi", "Bi", "Bi", "Bi", "Bi", "Bi", "Bi", "Bi", "Bi", "Bi", "Bi", "Bi", "Bi", "Bi", "Bi", "Bi", "Bi", "Bi", "Bi", "Bi", "Bi", "Bi", "Bi", "Bi", "Bi", "Bi", "Bi", "Bi", "Bi", "Bi", "Bi", "Bi", "Bi", "Bi", "Bi", "Bi", "Bi", "Bi", "Bi", "Bi", "Bi", "Bi", "Bi", "Bi", "Bi", "Bi", "Bi", "Bi", "Bi", "Bi", "Bi", "Bi", "Bi", "Bi", "Bi", "Bi", "Bi", "Bi", "Bi", "Bi", "Bi", "Bi", "Bi", "Bi", "Bi", "Bi"], "positions_A": [[-3.92, 9.879, 20.332], [-1.88, 12.12, 23.196], [-3.958, 10.228, 23.03], [-1.904, 12.446, 20.481], [-3.967, 14.378, 20.405], [-1.854, 16.609, 23.211], [-3.938, 14.711, 23.128], [-1.884, 16.896, 20.488], [-3.943, 18.821, 20.299], [-1.853, 21.097, 23.159], [-3.926, 19.196, 22.994], [-1.863, 21.435, 20.457], [0.223, 0.862, 20.284], [2.294, 3.094, 23.262], [0.213, 1.209, 23.009], [2.324, 3.41, 20.55], [0.258, 5.325, 20.26], [2.305, 7.573, 23.263], [0.219, 5.707, 22.963], [2.31, 7.911, 20.564], [0.249, 9.812, 20.325], [2.305, 12.118, 23.136], [0.22, 10.229, 22.995], [2.255, 12.448, 20.425], [0.17, 14.329, 20.329], [2.322, 16.612, 23.106], [0.236, 14.714, 23.016], [2.295, 16.934, 20.391], [0.196, 18.796, 20.188], [2.296, 21.108, 23.102], [0.23, 19.212, 22.866], [2.316, 21.484, 20.407], [0.231, 23.361, 20.232], [2.275, 25.62, 23.167], [0.208, 23.723, 22.928], [2.303, 25.957, 20.454], [4.389, 9.791, 20.206], [6.45, 12.111, 23.113], [4.382, 10.218, 22.873], [6.477, 12.447, 20.406], [4.367, 14.295, 20.16], [6.465, 16.597, 23.159], [4.386, 14.718, 22.851], [6.507, 16.941, 20.456], [4.4, 18.81, 20.183], [6.458, 21.09, 23.199], [4.379, 19.222, 22.865], [6.477, 21.464, 20.507], [0.165, -0.168, 17.05], [1.4, 4.02, 17.091], [2.717, 8.124, 17.079], [-1.773, 7.056, 17.092], [4.039, 12.288, 17.108], [-0.458, 11.236, 17.136], [-4.975, 10.224, 17.073], [5.244, 16.45, 17.092], [0.82, 15.395, 17.099], [-3.669, 14.371, 17.054], [2.082, 19.554, 17.109], [-2.402, 18.564, 17.099], [-1.124, 22.701, 17.068], [1.404, 22.009, 15.464], [-5.625, 12.687, 15.433], [-4.359, 16.865, 15.492], [-0.535, 2.309, 15.473], [-3.083, 20.993, 15.448], [0.752, 6.457, 15.438], [4.596, 18.903, 15.438], [6.53, 11.645, 15.434], [2.061, 10.606, 15.494], [-2.416, 9.554, 15.496], [3.349, 14.731, 15.458], [-1.108, 13.703, 15.468], [0.143, 17.874, 15.474], [0.64, 24.578, 12.904], [-6.405, 15.232, 12.904], [3.202, 5.885, 12.904], [-1.281, 4.846, 12.904], [4.483, 10.039, 12.904], [0.0, 9.0, 12.904], [-4.483, 7.962, 12.904], [5.764, 14.193, 12.904], [1.281, 13.155, 12.904], [-3.202, 12.116, 12.904], [2.562, 17.309, 12.904], [-1.921, 16.27, 12.904], [-0.64, 20.424, 12.904], [1.921, 19.732, 11.273], [-5.124, 10.385, 11.273], [-3.843, 14.539, 11.273], [0.0, 0.0, 11.273], [-2.562, 18.693, 11.273], [1.281, 4.154, 11.273], [5.124, 16.616, 11.273], [-1.281, 22.847, 11.273], [2.562, 8.308, 11.273], [-1.921, 7.27, 11.273], [3.843, 12.462, 11.273], [-0.64, 11.424, 11.273], [0.64, 15.578, 11.273], [1.281, 22.155, 8.636], [-5.764, 12.808, 8.636], [-4.483, 16.962, 8.636], [-0.64, 2.423, 8.636], [-3.202, 21.117, 8.636], [0.64, 6.577, 8.636], [4.483, 19.04, 8.636], [6.405, 11.77, 8.636], [1.921, 10.731, 8.636], [-2.562, 9.693, 8.636], [3.202, 14.885, 8.636], [-1.281, 13.847, 8.636], [0.0, 18.001, 8.636], [2.562, 17.309, 7.0], [-4.483, 7.962, 7.0], [-3.202, 12.116, 7.0], [0.64, 24.578, 7.0], [-1.921, 16.27, 7.0], [-6.405, 15.232, 7.0], [5.764, 14.193, 7.0], [-0.64, 20.424, 7.0], [3.202, 5.885, 7.0], [-1.281, 4.846, 7.0], [4.483, 10.039, 7.0], [0.0, 9.0, 7.0], [1.281, 13.155, 7.0]]}, "structure_after_dft": {"cell_A": [[8.326, 13.501, 0.0], [-8.326, 13.501, 0.0], [0.0, 0.0, 30.263]], "symbols": ["Sn", "Sn", "Se", "Se", "Sn", "Sn", "Se", "Se", "Sn", "Sn", "Se", "Se", "Sn", "Sn", "Se", "Se", "Sn", "Sn", "Se", "Se", "Sn", "Sn", "Se", "Se", "Sn", "Sn", "Se", "Se", "Sn", "Sn", "Se", "Se", "Sn", "Sn", "Se", "Se", "Sn", "Sn", "Se", "Se", "Sn", "Sn", "Se", "Se", "Sn", "Sn", "Se", "Se", "Bi", "Bi", "Bi", "Bi", "Bi", "Bi", "Bi", "Bi", "Bi", "Bi", "Bi", "Bi", "Bi", "Bi", "Bi", "Bi", "Bi", "Bi", "Bi", "Bi", "Bi", "Bi", "Bi", "Bi", "Bi", "Bi", "Bi", "Bi", "Bi", "Bi", "Bi", "Bi", "Bi", "Bi", "Bi", "Bi", "Bi", "Bi", "Bi", "Bi", "Bi", "Bi", "Bi", "Bi", "Bi", "Bi", "Bi", "Bi", "Bi", "Bi", "Bi", "Bi", "Bi", "Bi", "Bi", "Bi", "Bi", "Bi", "Bi", "Bi", "Bi", "Bi", "Bi", "Bi", "Bi", "Bi", "Bi", "Bi", "Bi", "Bi", "Bi", "Bi", "Bi", "Bi", "Bi", "Bi", "Bi", "Bi"], "positions_A": [[-3.896, 9.879, 20.303], [-1.871, 12.094, 23.174], [-3.96, 10.227, 22.996], [-1.9, 12.454, 20.48], [-3.968, 14.383, 20.386], [-1.851, 16.607, 23.165], [-3.934, 14.718, 23.103], [-1.891, 16.93, 20.452], [-3.976, 18.818, 20.225], [-1.844, 21.096, 23.107], [-3.926, 19.209, 22.912], [-1.857, 21.452, 20.419], [0.228, 0.871, 20.254], [2.288, 3.077, 23.259], [0.209, 1.206, 22.976], [2.302, 3.429, 20.563], [0.237, 5.328, 20.226], [2.315, 7.553, 23.248], [0.22, 5.704, 22.927], [2.309, 7.914, 20.569], [0.248, 9.795, 20.272], [2.313, 12.093, 23.101], [0.221, 10.224, 22.932], [2.272, 12.448, 20.409], [0.176, 14.328, 20.271], [2.318, 16.608, 23.053], [0.237, 14.729, 22.949], [2.296, 16.96, 20.349], [0.186, 18.815, 20.112], [2.301, 21.092, 23.061], [0.226, 19.224, 22.792], [2.324, 21.493, 20.382], [0.243, 23.371, 20.162], [2.271, 25.596, 23.135], [0.202, 23.719, 22.861], [2.301, 25.958, 20.438], [4.377, 9.783, 20.131], [6.447, 12.093, 23.066], [4.38, 10.214, 22.8], [6.475, 12.456, 20.375], [4.371, 14.308, 20.111], [6.449, 16.573, 23.153], [4.378, 14.718, 22.802], [6.492, 16.952, 20.467], [4.408, 18.825, 20.115], [6.459, 21.05, 23.206], [4.373, 19.218, 22.804], [6.481, 21.452, 20.536], [0.152, -0.18, 17.019], [1.401, 4.024, 17.076], [2.702, 8.139, 17.06], [-1.779, 7.072, 17.08], [4.006, 12.322, 17.071], [-0.492, 11.324, 17.108], [-5.027, 10.261, 17.055], [5.232, 16.479, 17.057], [0.816, 15.446, 17.022], [-3.659, 14.366, 17.009], [2.091, 19.576, 17.063], [-2.38, 18.575, 17.069], [-1.167, 22.698, 17.023], [1.383, 22.028, 15.421], [-5.641, 12.711, 15.376], [-4.356, 16.879, 15.469], [-0.545, 2.314, 15.446], [-3.113, 20.991, 15.396], [0.74, 6.467, 15.407], [4.604, 18.935, 15.38], [6.495, 11.656, 15.388], [2.023, 10.627, 15.464], [-2.44, 9.583, 15.5], [3.341, 14.762, 15.388], [-1.114, 13.749, 15.376], [0.147, 17.922, 15.394], [0.64, 24.578, 12.906], [-6.405, 15.232, 12.906], [3.202, 5.885, 12.906], [-1.281, 4.846, 12.906], [4.483, 10.039, 12.906], [0.0, 9.0, 12.906], [-4.483, 7.962, 12.906], [5.764, 14.193, 12.906], [1.281, 13.155, 12.906], [-3.202, 12.116, 12.906], [2.562, 17.309, 12.906], [-1.921, 16.27, 12.906], [-0.64, 20.424, 12.906], [1.921, 19.732, 11.275], [-5.124, 10.385, 11.275], [-3.843, 14.539, 11.275], [0.0, 0.0, 11.275], [-2.562, 18.693, 11.275], [1.281, 4.154, 11.275], [5.124, 16.616, 11.275], [-1.281, 22.847, 11.275], [2.562, 8.308, 11.275], [-1.921, 7.27, 11.275], [3.843, 12.462, 11.275], [-0.64, 11.424, 11.275], [0.64, 15.578, 11.275], [1.281, 22.155, 8.743], [-5.764, 12.808, 8.743], [-4.483, 16.962, 8.743], [-0.64, 2.423, 8.743], [-3.202, 21.117, 8.743], [0.64, 6.577, 8.743], [4.483, 19.04, 8.743], [6.405, 11.77, 8.743], [1.921, 10.731, 8.743], [-2.562, 9.693, 8.743], [3.202, 14.885, 8.743], [-1.281, 13.847, 8.743], [0.0, 18.001, 8.743], [2.562, 17.309, 7.105], [-4.483, 7.962, 7.105], [-3.202, 12.116, 7.105], [0.64, 24.578, 7.105], [-1.921, 16.27, 7.105], [-6.405, 15.232, 7.105], [5.764, 14.193, 7.105], [-0.64, 20.424, 7.105], [3.202, 5.885, 7.105], [-1.281, 4.846, 7.105], [4.483, 10.039, 7.105], [0.0, 9.0, 7.105], [1.281, 13.155, 7.105]]}}, {"contact_thickness": "8 planes", "contact_strains": [0.0219, -0.0433], "area_A2": 224.82, "weight": 0.5, "values": {"electron_barrier_eV": 0.799, "hole_barrier_eV": 0.746, "work_function_of_slab_underside_eV": 4.056, "vacuum_level_change_on_adding_sheet_eV": 0.072, "rigid_work_of_separation_J_per_m2": 0.385, "spacing_between_outer_planes_A": 3.151}, "largest_force_eV_per_A": 0.008, "structure_from_learned_potential": {"cell_A": [[8.326, 13.501, 0.0], [-8.326, 13.501, 0.0], [0.0, 0.0, 34.473]], "symbols": ["Sn", "Sn", "Se", "Se", "Sn", "Sn", "Se", "Se", "Sn", "Sn", "Se", "Se", "Sn", "Sn", "Se", "Se", "Sn", "Sn", "Se", "Se", "Sn", "Sn", "Se", "Se", "Sn", "Sn", "Se", "Se", "Sn", "Sn", "Se", "Se", "Sn", "Sn", "Se", "Se", "Sn", "Sn", "Se", "Se", "Sn", "Sn", "Se", "Se", "Sn", "Sn", "Se", "Se", "Bi", "Bi", "Bi", "Bi", "Bi", "Bi", "Bi", "Bi", "Bi", "Bi", "Bi", "Bi", "Bi", "Bi", "Bi", "Bi", "Bi", "Bi", "Bi", "Bi", "Bi", "Bi", "Bi", "Bi", "Bi", "Bi", "Bi", "Bi", "Bi", "Bi", "Bi", "Bi", "Bi", "Bi", "Bi", "Bi", "Bi", "Bi", "Bi", "Bi", "Bi", "Bi", "Bi", "Bi", "Bi", "Bi", "Bi", "Bi", "Bi", "Bi", "Bi", "Bi", "Bi", "Bi", "Bi", "Bi", "Bi", "Bi", "Bi", "Bi", "Bi", "Bi", "Bi", "Bi", "Bi", "Bi", "Bi", "Bi", "Bi", "Bi", "Bi", "Bi", "Bi", "Bi", "Bi", "Bi", "Bi", "Bi", "Bi", "Bi", "Bi", "Bi", "Bi", "Bi", "Bi", "Bi", "Bi", "Bi", "Bi", "Bi", "Bi", "Bi", "Bi", "Bi", "Bi", "Bi", "Bi", "Bi", "Bi", "Bi", "Bi", "Bi", "Bi", "Bi"], "positions_A": [[-3.916, 9.893, 24.531], [-1.877, 12.126, 27.411], [-3.957, 10.235, 27.232], [-1.902, 12.452, 24.698], [-3.965, 14.383, 24.62], [-1.848, 16.615, 27.422], [-3.939, 14.717, 27.343], [-1.883, 16.902, 24.7], [-3.943, 18.825, 24.512], [-1.847, 21.106, 27.352], [-3.924, 19.204, 27.205], [-1.862, 21.443, 24.65], [0.225, 0.869, 24.484], [2.289, 3.098, 27.473], [0.207, 1.216, 27.208], [2.324, 3.418, 24.762], [0.261, 5.336, 24.466], [2.306, 7.58, 27.472], [0.219, 5.717, 27.171], [2.309, 7.918, 24.772], [0.25, 9.823, 24.532], [2.31, 12.126, 27.331], [0.224, 10.237, 27.204], [2.255, 12.453, 24.619], [0.17, 14.334, 24.529], [2.329, 16.624, 27.292], [0.243, 14.722, 27.214], [2.298, 16.944, 24.578], [0.194, 18.801, 24.378], [2.3, 21.119, 27.29], [0.234, 19.222, 27.053], [2.32, 21.498, 24.597], [0.232, 23.369, 24.419], [2.272, 25.622, 27.376], [0.206, 23.727, 27.116], [2.304, 25.966, 24.665], [4.385, 9.793, 24.398], [6.449, 12.116, 27.303], [4.384, 10.223, 27.065], [6.477, 12.454, 24.596], [4.367, 14.298, 24.341], [6.459, 16.604, 27.348], [4.387, 14.726, 27.033], [6.509, 16.953, 24.645], [4.404, 18.822, 24.366], [6.457, 21.1, 27.4], [4.381, 19.232, 27.05], [6.479, 21.476, 24.71], [0.159, -0.159, 21.254], [1.394, 4.028, 21.306], [2.714, 8.133, 21.289], [-1.78, 7.062, 21.298], [4.029, 12.298, 21.307], [-0.464, 11.24, 21.346], [-4.983, 10.229, 21.278], [5.24, 16.46, 21.286], [0.817, 15.408, 21.301], [-3.671, 14.381, 21.264], [2.074, 19.564, 21.304], [-2.41, 18.574, 21.31], [-1.129, 22.71, 21.266], [1.398, 22.018, 19.656], [-5.627, 12.696, 19.638], [-4.366, 16.875, 19.7], [-0.533, 2.319, 19.673], [-3.09, 20.999, 19.65], [0.749, 6.462, 19.647], [4.592, 18.913, 19.632], [6.522, 11.655, 19.632], [2.052, 10.609, 19.696], [-2.421, 9.56, 19.7], [3.343, 14.739, 19.651], [-1.11, 13.708, 19.674], [0.131, 17.883, 19.672], [0.64, 24.578, 17.115], [-6.405, 15.232, 17.115], [3.202, 5.885, 17.115], [-1.281, 4.846, 17.115], [4.483, 10.039, 17.115], [0.0, 9.0, 17.115], [-4.483, 7.962, 17.115], [5.764, 14.193, 17.115], [1.281, 13.155, 17.115], [-3.202, 12.116, 17.115], [2.562, 17.309, 17.115], [-1.921, 16.27, 17.115], [-0.64, 20.424, 17.115], [1.921, 19.732, 15.484], [-5.124, 10.385, 15.484], [-3.843, 14.539, 15.484], [0.0, 0.0, 15.484], [-2.562, 18.693, 15.484], [1.281, 4.154, 15.484], [5.124, 16.616, 15.484], [-1.281, 22.847, 15.484], [2.562, 8.308, 15.484], [-1.921, 7.27, 15.484], [3.843, 12.462, 15.484], [-0.64, 11.424, 15.484], [0.64, 15.578, 15.484], [1.281, 22.155, 12.902], [-5.764, 12.808, 12.902], [-4.483, 16.962, 12.902], [-0.64, 2.423, 12.902], [-3.202, 21.117, 12.902], [0.64, 6.577, 12.902], [4.483, 19.04, 12.902], [6.405, 11.77, 12.902], [1.921, 10.731, 12.902], [-2.562, 9.693, 12.902], [3.202, 14.885, 12.902], [-1.281, 13.847, 12.902], [0.0, 18.001, 12.902], [2.562, 17.309, 11.274], [-4.483, 7.962, 11.274], [-3.202, 12.116, 11.274], [0.64, 24.578, 11.274], [-1.921, 16.27, 11.274], [-6.405, 15.232, 11.274], [5.764, 14.193, 11.274], [-0.64, 20.424, 11.274], [3.202, 5.885, 11.274], [-1.281, 4.846, 11.274], [4.483, 10.039, 11.274], [0.0, 9.0, 11.274], [1.281, 13.155, 11.274], [1.921, 19.732, 8.64], [-5.124, 10.385, 8.64], [-3.843, 14.539, 8.64], [0.0, 0.0, 8.64], [-2.562, 18.693, 8.64], [1.281, 4.154, 8.64], [5.124, 16.616, 8.64], [-1.281, 22.847, 8.64], [2.562, 8.308, 8.64], [-1.921, 7.27, 8.64], [3.843, 12.462, 8.64], [-0.64, 11.424, 8.64], [0.64, 15.578, 8.64], [3.202, 14.885, 7.0], [4.483, 19.04, 7.0], [-2.562, 9.693, 7.0], [1.281, 22.155, 7.0], [-1.281, 13.847, 7.0], [-5.764, 12.808, 7.0], [6.405, 11.77, 7.0], [0.0, 18.001, 7.0], [-4.483, 16.962, 7.0], [-0.64, 2.423, 7.0], [-3.202, 21.117, 7.0], [0.64, 6.577, 7.0], [1.921, 10.731, 7.0]]}, "structure_after_dft": {"cell_A": [[8.326, 13.501, 0.0], [-8.326, 13.501, 0.0], [0.0, 0.0, 34.473]], "symbols": ["Sn", "Sn", "Se", "Se", "Sn", "Sn", "Se", "Se", "Sn", "Sn", "Se", "Se", "Sn", "Sn", "Se", "Se", "Sn", "Sn", "Se", "Se", "Sn", "Sn", "Se", "Se", "Sn", "Sn", "Se", "Se", "Sn", "Sn", "Se", "Se", "Sn", "Sn", "Se", "Se", "Sn", "Sn", "Se", "Se", "Sn", "Sn", "Se", "Se", "Sn", "Sn", "Se", "Se", "Bi", "Bi", "Bi", "Bi", "Bi", "Bi", "Bi", "Bi", "Bi", "Bi", "Bi", "Bi", "Bi", "Bi", "Bi", "Bi", "Bi", "Bi", "Bi", "Bi", "Bi", "Bi", "Bi", "Bi", "Bi", "Bi", "Bi", "Bi", "Bi", "Bi", "Bi", "Bi", "Bi", "Bi", "Bi", "Bi", "Bi", "Bi", "Bi", "Bi", "Bi", "Bi", "Bi", "Bi", "Bi", "Bi", "Bi", "Bi", "Bi", "Bi", "Bi", "Bi", "Bi", "Bi", "Bi", "Bi", "Bi", "Bi", "Bi", "Bi", "Bi", "Bi", "Bi", "Bi", "Bi", "Bi", "Bi", "Bi", "Bi", "Bi", "Bi", "Bi", "Bi", "Bi", "Bi", "Bi", "Bi", "Bi", "Bi", "Bi", "Bi", "Bi", "Bi", "Bi", "Bi", "Bi", "Bi", "Bi", "Bi", "Bi", "Bi", "Bi", "Bi", "Bi", "Bi", "Bi", "Bi", "Bi", "Bi", "Bi", "Bi", "Bi", "Bi", "Bi"], "positions_A": [[-3.893, 9.888, 24.466], [-1.869, 12.102, 27.339], [-3.958, 10.236, 27.16], [-1.9, 12.463, 24.644], [-3.966, 14.393, 24.552], [-1.848, 16.616, 27.331], [-3.932, 14.727, 27.271], [-1.889, 16.938, 24.618], [-3.974, 18.826, 24.39], [-1.841, 21.104, 27.271], [-3.924, 19.217, 27.078], [-1.855, 21.461, 24.583], [0.23, 0.88, 24.417], [2.29, 3.085, 27.426], [0.211, 1.214, 27.14], [2.304, 3.438, 24.73], [0.239, 5.337, 24.39], [2.317, 7.561, 27.414], [0.221, 5.712, 27.092], [2.312, 7.921, 24.734], [0.251, 9.8, 24.435], [2.314, 12.101, 27.267], [0.222, 10.232, 27.097], [2.272, 12.455, 24.574], [0.177, 14.334, 24.435], [2.32, 16.616, 27.216], [0.238, 14.738, 27.114], [2.297, 16.968, 24.512], [0.187, 18.823, 24.275], [2.303, 21.101, 27.223], [0.229, 19.233, 26.955], [2.326, 21.503, 24.544], [0.246, 23.381, 24.325], [2.273, 25.605, 27.299], [0.204, 23.727, 27.025], [2.302, 25.967, 24.602], [4.379, 9.792, 24.297], [6.45, 12.102, 27.231], [4.382, 10.222, 26.966], [6.477, 12.464, 24.539], [4.372, 14.314, 24.273], [6.45, 16.581, 27.316], [4.379, 14.726, 26.966], [6.495, 16.96, 24.63], [4.41, 18.831, 24.276], [6.46, 21.058, 27.371], [4.375, 19.226, 26.965], [6.483, 21.46, 24.701], [0.148, -0.18, 21.187], [1.4, 4.024, 21.247], [2.7, 8.14, 21.232], [-1.781, 7.074, 21.254], [4.004, 12.322, 21.242], [-0.493, 11.327, 21.281], [-5.03, 10.266, 21.227], [5.23, 16.483, 21.228], [0.814, 15.449, 21.194], [-3.66, 14.367, 21.179], [2.09, 19.579, 21.236], [-2.38, 18.577, 21.239], [-1.17, 22.7, 21.194], [1.38, 22.032, 19.594], [-5.643, 12.714, 19.545], [-4.357, 16.882, 19.64], [-0.547, 2.317, 19.617], [-3.116, 20.993, 19.566], [0.738, 6.469, 19.579], [4.603, 18.939, 19.551], [6.491, 11.657, 19.557], [2.021, 10.629, 19.636], [-2.443, 9.588, 19.675], [3.341, 14.764, 19.561], [-1.114, 13.752, 19.548], [0.147, 17.926, 19.566], [0.64, 24.578, 17.092], [-6.405, 15.232, 17.092], [3.202, 5.885, 17.092], [-1.281, 4.846, 17.092], [4.483, 10.039, 17.092], [0.0, 9.0, 17.092], [-4.483, 7.962, 17.092], [5.764, 14.193, 17.092], [1.281, 13.155, 17.092], [-3.202, 12.116, 17.092], [2.562, 17.309, 17.092], [-1.921, 16.27, 17.092], [-0.64, 20.424, 17.092], [1.921, 19.732, 15.458], [-5.124, 10.385, 15.458], [-3.843, 14.539, 15.458], [0.0, 0.0, 15.458], [-2.562, 18.693, 15.458], [1.281, 4.154, 15.458], [5.124, 16.616, 15.458], [-1.281, 22.847, 15.458], [2.562, 8.308, 15.458], [-1.921, 7.27, 15.458], [3.843, 12.462, 15.458], [-0.64, 11.424, 15.458], [0.64, 15.578, 15.458], [1.281, 22.155, 12.965], [-5.764, 12.808, 12.965], [-4.483, 16.962, 12.965], [-0.64, 2.423, 12.965], [-3.202, 21.117, 12.965], [0.64, 6.577, 12.965], [4.483, 19.04, 12.965], [6.405, 11.77, 12.965], [1.921, 10.731, 12.965], [-2.562, 9.693, 12.965], [3.202, 14.885, 12.965], [-1.281, 13.847, 12.965], [0.0, 18.001, 12.965], [2.562, 17.309, 11.334], [-4.483, 7.962, 11.334], [-3.202, 12.116, 11.334], [0.64, 24.578, 11.334], [-1.921, 16.27, 11.334], [-6.405, 15.232, 11.334], [5.764, 14.193, 11.334], [-0.64, 20.424, 11.334], [3.202, 5.885, 11.334], [-1.281, 4.846, 11.334], [4.483, 10.039, 11.334], [0.0, 9.0, 11.334], [1.281, 13.155, 11.334], [1.921, 19.732, 8.807], [-5.124, 10.385, 8.807], [-3.843, 14.539, 8.807], [0.0, 0.0, 8.807], [-2.562, 18.693, 8.807], [1.281, 4.154, 8.807], [5.124, 16.616, 8.807], [-1.281, 22.847, 8.807], [2.562, 8.308, 8.807], [-1.921, 7.27, 8.807], [3.843, 12.462, 8.807], [-0.64, 11.424, 8.807], [0.64, 15.578, 8.807], [3.202, 14.885, 7.17], [4.483, 19.04, 7.17], [-2.562, 9.693, 7.17], [1.281, 22.155, 7.17], [-1.281, 13.847, 7.17], [-5.764, 12.808, 7.17], [6.405, 11.77, 7.17], [0.0, 18.001, 7.17], [-4.483, 16.962, 7.17], [-0.64, 2.423, 7.17], [-3.202, 21.117, 7.17], [0.64, 6.577, 7.17], [1.921, 10.731, 7.17]]}}], "run_times": ["starting structure from the learned potential PET-MAD, 2 runs (126 to 152 atoms): 28 to 41 s each on 16 vCPUs (AMD EPYC).", "r²SCAN+rVV10 relaxation in our DFT code, 2 runs (126 to 152 atoms): 1,034 to 1,560 s each on 60 vCPUs (AMD EPYC).", "r²SCAN+rVV10 single point in our DFT code, 2 runs (126 to 152 atoms): 318 to 324 s each on 60 vCPUs (AMD EPYC).", "r²SCAN+rVV10 single points on the whole and its two parts in our DFT code, 2 runs (126 to 152 atoms): 282 to 406 s each on 60 vCPUs (AMD EPYC)."]}